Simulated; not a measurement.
{"formula": "VNi4P16", "space_group": "C2/c", "property": "Bader charges", "method": {"name": "r²SCAN, with Bader's analysis of the density", "program": "our DFT code", "known_error": "In our tests on over 100 crystals, our DFT code's and VASP's mean charges of an element differed by 0.01 e in the median, and by about 0.3 e at most, in perchlorates, where our DFT code's match a calculation with all the electrons."}, "notes": ["Sites are numbered by element in the order of the structure's list, and are given only where an element's atoms differ by 0.05 e or more.", "A Bader charge is not an oxidation state: in a salt it's usually smaller, and in an alloy it also counts how the atoms share the space.", "Our own script averages the atoms' charges, and gives any maximum of the density on a bond between two like atoms of a non-metal or metalloid to those atoms.", "Electrons between the atoms, as in an electride, count as an atom's unless the density has a maximum there."], "structure": {"cell": {"a": 19.513, "b": 5.65, "c": 11.069, "beta": 100.97}, "sites": [["V", "4e", 0, 0.1068, 0.25], ["Ni", "8f", 0.1063, 0.4051, 0.5744], ["Ni", "8f", 0.2496, 0.0566, 0.1289], ["P", "8f", 0.0038, 0.2337, 0.6078], ["P", "8f", 0.0603, 0.4458, 0.3668], ["P", "8f", 0.061, 0.2179, 0.0824], ["P", "8f", 0.1189, 0, 0.8373], ["P", "8f", 0.1405, 0.3705, 0.7812], ["P", "8f", 0.1412, 0.0371, 0.542], ["P", "8f", 0.2126, 0.4361, 0.0538], ["P", "8f", 0.2208, 0.1642, 0.3123]], "relaxed_in": "r²SCAN", "starting_structure": "a calculated one from the Materials Project"}, "values": {"mean_charges_e": {"V": 1.22, "Ni": 0.22, "P": -0.13}, "charges_of_unlike_sites_e": {"P1": -0.19, "P2": -0.19, "P3": -0.2, "P4": -0.14, "P5": -0.06, "P6": -0.05, "P7": -0.08, "P8": -0.12}, "mean_basin_volumes_Å3": {"V": 9.2, "Ni": 10.5, "P": 15.5}}, "ground_state": {"method": "r²SCAN", "program": "our DFT code", "energy_above_hull_meV_per_atom": 12, "magnetic_order": "none"}, "run_times": {"this_property": ["Our DFT code, r²SCAN single point with Bader charges (42 atoms, 160 k-points): 70 s on 16 vCPUs (AMD EPYC)."]}}